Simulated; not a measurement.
{"material": "GaN with Zn on 8.33% of the cation sites and Hf on 8.33% of the cation sites, stress-free", "wanted": "its permittivity, stiffness and piezoelectric constants", "series": ["Wurtzites with 4 Zn on cation sites and 4 Hf on cation sites, in a cell of 48 formula units, stress-free: the host changes", "GaN with 4 X on cation sites and 4 Hf on cation sites, in a cell of 48 formula units, stress-free: the element X changes", "GaN with 4 Zn on cation sites and 4 X on cation sites, in a cell of 48 formula units, stress-free: the element X changes", "GaN with n Zn on cation sites and n Hf on cation sites, in a cell of 48 formula units, stress-free: the number n changes"], "method": "Plane-wave PAW DFT in our DFT code, at 0 K, in a neutral periodic cell of 48 formula units, Ga40Zn4Hf4N48, with a smooth cutoff centred at 570 eV (510 in HSE06). Structures were searched with the learned potential PET-MAD, and relaxed on the forces of r²SCAN+rVV10. The cations are in one fixed quasi-random arrangement. The cell's a and c are relaxed, and it keeps its hexagonal shape. Values in r²SCAN, PBEsol, LDA and HSE06 are each relaxed again in that functional, on its own lattice. Gaps are between the last filled and the first empty level on four k-points that include Γ, after a search for lower electronic states. Optical permittivities and Born charges are by perturbation theory, on k-points that our DFT code refines. The ions' harmonic response, the stiffness and the Berry phases are by finite differences on a shifted 2×2×2 k-mesh, and in HSE06 on those four points.", "definitions": "Permittivities are relative and at fixed strain, stiffnesses are at fixed field, and piezoelectric constants are the proper ones. All are those of one domain, with no part from moving walls, hopping defects or a change of phase. Axis 3 is c, from a cation to the anion that it bonds along c, and the tensors are averaged about it. d33f = e33/C33 and e31f = e31 − e33·C13/C33 are a clamped film's, kt² = e33²/(e33² + ε₀·ε33·C33), and the sound speed is the longitudinal one at open circuit. The effective polar frequency is that at which one vibration with all the Born charges' strength would give the ions' part of the permittivity. The shifts are means along axis 3, for a field or a strain along it, and linearity is tested only there. Coordinations are Hoppe's effective ones.", "known_errors": ["Mean errors of r²SCAN+rVV10 against measurements at room temperature, with marks that were set beforehand: undoped wurtzites' stiffness, 5% on 15 values (mark 10%); undoped wurtzites' piezoelectric constants, 17% on 6 values (mark 20%); undoped wurtzites' static permittivity, 8% on 5 values (mark 15%); d33 in wurtzite alloys other than AlScN, 57% on 4 values (mark 30%), which misses; their gain in d33, 37% on 6 changes with doping (mark 50%); wurtzites' optical permittivity, 12% on 11 values (mark 10%) and 37% on 5 changes with doping (mark 50%), which misses.", "For GaN alone, the sizes were off by these amounts: static permittivity +0 to +1% (2 values); stiffness −2 to +5% (5 values); optical permittivity +1% (1 value).", "Most alloys' measured values are films' or resonators', and laboratories differ by up to about half, so that error may not all be the method's. Strained films, GaN's piezoelectric constants and hosts other than AlN, GaN and ZnO weren't checked against measurements.", "Against denser k-meshes, in three alloys, the semilocal permittivities, stiffnesses and e33 moved by 0.2% at most, and the shears' e by under 2%.", "In 8 polar cells VASP, along our DFT code's patterns of shifts, differed on average by 12.6% in the ions' part of ε33, 1.2% in e33 and 0.3% in C33.", "In 12 nitride alloys, the standard deviation between two or three quasi-random arrangements was 0 to 8% in e33, 1 to 12% in d33f and 0 to 5% in ε33."], "phases": {"wurtzite": {"static_permittivity_33": {"r²SCAN+rVV10": 12.41, "r²SCAN": 12.5, "PBEsol": 13.17, "LDA": 12.65, "HSE06": 12.37}, "static_permittivity_11": {"r²SCAN+rVV10": 10.12, "r²SCAN": 10.19, "PBEsol": 10.75, "LDA": 10.36, "HSE06": 9.81}, "optical_permittivity_33": {"r²SCAN+rVV10": 5.88, "r²SCAN": 5.86, "PBEsol": 6.45, "LDA": 6.26, "HSE06": 5.48}, "optical_permittivity_11": {"r²SCAN+rVV10": 5.66, "r²SCAN": 5.64, "PBEsol": 6.18, "LDA": 6.01, "HSE06": 5.29}, "e33_C_per_m2": {"r²SCAN+rVV10": 1.19, "r²SCAN": 1.11, "PBEsol": 1.15, "LDA": 1.22, "HSE06": 1.19}, "e31_C_per_m2": {"r²SCAN+rVV10": -0.51, "r²SCAN": -0.47, "PBEsol": -0.5, "LDA": -0.53, "HSE06": -0.49}, "e15_C_per_m2": {"r²SCAN+rVV10": -0.29, "r²SCAN": -0.26, "PBEsol": -0.28, "LDA": -0.3, "HSE06": -0.27}, "d33_pm_per_V": {"r²SCAN+rVV10": 5.0, "r²SCAN": 4.7, "PBEsol": 5.1, "LDA": 5.2, "HSE06": 5.0}, "d31_pm_per_V": {"r²SCAN+rVV10": -2.2, "r²SCAN": -2.1, "PBEsol": -2.3, "LDA": -2.4, "HSE06": -2.2}, "d15_pm_per_V": {"r²SCAN+rVV10": -3.4, "r²SCAN": -3.0, "PBEsol": -3.4, "LDA": -3.6, "HSE06": -3.0}, "d33f_pm_per_V": {"r²SCAN+rVV10": 3.55, "r²SCAN": 3.34, "PBEsol": 3.63, "LDA": 3.6, "HSE06": 3.57}, "e31f_C_per_m2": {"r²SCAN+rVV10": -0.89, "r²SCAN": -0.82, "PBEsol": -0.87, "LDA": -0.94, "HSE06": -0.87}, "thickness_coupling_kt2_percent": {"r²SCAN+rVV10": 3.7, "r²SCAN": 3.2, "PBEsol": 3.5, "LDA": 3.8, "HSE06": 3.7}, "C33_GPa": {"r²SCAN+rVV10": 336, "r²SCAN": 333, "PBEsol": 318, "LDA": 340, "HSE06": 332}, "C11_GPa": {"r²SCAN+rVV10": 330, "r²SCAN": 327, "PBEsol": 312, "LDA": 332, "HSE06": 332}, "C12_GPa": {"r²SCAN+rVV10": 139, "r²SCAN": 134, "PBEsol": 131, "LDA": 141, "HSE06": 135}, "C13_GPa": {"r²SCAN+rVV10": 109, "r²SCAN": 105, "PBEsol": 104, "LDA": 112, "HSE06": 106}, "C44_GPa": {"r²SCAN+rVV10": 86, "r²SCAN": 86, "PBEsol": 80, "LDA": 84, "HSE06": 89}, "sound_speed_along_c_km_per_s": {"r²SCAN+rVV10": 7.28, "r²SCAN": 7.25, "PBEsol": 7.08, "LDA": 7.24, "HSE06": 7.26}, "gap_eV": {"r²SCAN+rVV10": 2.03, "r²SCAN": 2.03, "PBEsol": 1.58, "LDA": 1.79, "HSE06": 2.89}, "lattice_constants_A": {"r²SCAN+rVV10": [3.22, 5.191], "r²SCAN": [3.227, 5.203], "PBEsol": [3.224, 5.2], "LDA": [3.193, 5.155], "HSE06": [3.23, 5.196]}, "what_explains_them_in_r²SCAN+rVV10": {"c_over_a": 1.612, "mean_u": 0.3798, "least_and_most_buckling_of_a_column_A": [0.48, 0.67], "volume_per_cation_site_A3": 23.3, "density_g_per_cm3": 6.586, "by_element": {"Ga": {"coordination": 4.0, "bond_A": 1.948, "bader_charge_e": 1.66, "born_charge_11_33_e": [2.67, 2.8], "shift_against_N_pm_per_MV_per_cm": 0.27, "shift_against_N_pm_per_percent_of_strain": 0.87}, "Zn": {"coordination": 4.0, "bond_A": 2.033, "bader_charge_e": 1.12, "born_charge_11_33_e": [1.92, 2.09], "shift_against_N_pm_per_MV_per_cm": 0.31, "shift_against_N_pm_per_percent_of_strain": 0.95}, "Hf": {"coordination": 4.0, "bond_A": 2.039, "bader_charge_e": 2.33, "born_charge_11_33_e": [3.49, 4.16], "shift_against_N_pm_per_MV_per_cm": 0.46, "shift_against_N_pm_per_percent_of_strain": 2.47}, "N": {"coordination": 4.0, "bond_A": 1.961, "bader_charge_e": -1.67, "born_charge_11_33_e": [-2.68, -2.85]}}, "effective_polar_frequency_11_33_per_cm": [538, 474], "ions'_part_of_the_permittivity_33": {"linear": 6.54, "between fields of ±1 MV/cm": 6.54}, "with_the_ions_clamped": {"e33_C_per_m2": -0.9, "C33_GPa": 431}, "ions'_part_of_e33_C_per_m2": {"linear": 2.09, "between strains of ±0.5%": 2.09}}}}, "changes": {"from": "GaN, stress-free", "the wurtzite phase's static permittivity along c": {"r²SCAN+rVV10": 1.87, "r²SCAN": 1.87, "PBEsol": 1.98, "LDA": 1.95, "HSE06": 2.09, "methods_agree_on_the_sign": "yes"}, "the wurtzite phase's e33, in C/m²": {"r²SCAN+rVV10": 0.4, "r²SCAN": 0.38, "PBEsol": 0.4, "LDA": 0.41, "HSE06": 0.42, "methods_agree_on_the_sign": "yes"}, "the wurtzite phase's d33 with its plane clamped, in pm/V": {"r²SCAN+rVV10": 1.59, "r²SCAN": 1.52, "PBEsol": 1.67, "LDA": 1.62, "HSE06": 1.65, "methods_agree_on_the_sign": "yes"}, "the wurtzite phase's thickness coupling kt², in %": {"r²SCAN+rVV10": 2.1, "r²SCAN": 1.8, "PBEsol": 2.0, "LDA": 2.1, "HSE06": 2.1, "methods_agree_on_the_sign": "yes"}, "the wurtzite phase's C33, in GPa": {"r²SCAN+rVV10": -68, "r²SCAN": -66, "PBEsol": -64, "LDA": -69, "HSE06": -69, "methods_agree_on_the_sign": "yes"}}, "r²SCAN+rVV10_structure_of_the_wurtzite_phase": {"cell_A": [[9.66, 0.0, 0.0], [0.0, 11.154, 0.0], [0.0, 0.0, 10.382]], "fractional_positions": {"Ga": "0.9987 0.9994 0.9981; 0.1666 0.2470 0.9986; 0.0021 0.1622 0.2513; 0.1657 0.4089 0.2502; 0.0004 0.9990 0.5020; 0.1662 0.2437 0.5028; 0.0001 0.1656 0.7500; 0.1659 0.4137 0.7517; 0.0038 0.5018 0.9950; 0.1620 0.7545 0.9939; 0.0011 0.6716 0.2541; 0.1643 0.9240 0.2526; 0.9982 0.5007 0.5066; 0.1628 0.7581 0.5049; 0.0012 0.6681 0.7487; 0.1674 0.9188 0.7496; 0.3341 0.0000 0.9977; 0.5014 0.2479 0.9979; 0.3326 0.1661 0.2512; 0.4994 0.4048 0.2501; 0.5014 0.2424 0.5035; 0.3349 0.1642 0.7499; 0.3336 0.4947 0.9961; 0.4996 0.7554 0.9891; 0.5003 0.9284 0.2539; 0.5009 0.7588 0.5077; 0.4986 0.9193 0.7500; 0.8318 0.2448 0.9941; 0.6656 0.1601 0.2513; 0.6674 0.9987 0.5020; 0.8334 0.2453 0.5051; 0.6646 0.1656 0.7508; 0.8331 0.4161 0.7525; 0.6625 0.4985 0.9896; 0.8367 0.7536 0.9935; 0.8349 0.9231 0.2517; 0.6704 0.4984 0.5098; 0.8361 0.7529 0.5058; 0.6670 0.6681 0.7493; 0.8338 0.9183 0.7513", "Zn": "0.3326 0.0017 0.5025; 0.5001 0.4125 0.7516; 0.3321 0.6690 0.7563; 0.6668 0.9999 0.9989", "Hf": "0.3284 0.6699 0.2324; 0.3342 0.4992 0.5008; 0.8364 0.4128 0.2452; 0.6685 0.6722 0.2480", "N": "0.9995 0.0016 0.1874; 0.1641 0.2474 0.1878; 0.9988 0.1656 0.4392; 0.1576 0.4129 0.4384; 0.9993 0.0015 0.6890; 0.1658 0.2485 0.6902; 0.0002 0.1662 0.9384; 0.1659 0.4142 0.9406; 0.0089 0.5054 0.1871; 0.1545 0.7593 0.1858; 0.9995 0.6651 0.4409; 0.1599 0.9165 0.4364; 0.9998 0.4994 0.6927; 0.1611 0.7540 0.6895; 0.0003 0.6658 0.9376; 0.1657 0.9187 0.9394; 0.3316 0.0015 0.1884; 0.5019 0.2441 0.1886; 0.3328 0.1748 0.4356; 0.5115 0.4124 0.4382; 0.3319 0.9998 0.6951; 0.4998 0.2426 0.6872; 0.3330 0.1673 0.9403; 0.4984 0.4151 0.9468; 0.3332 0.4887 0.1950; 0.5014 0.7625 0.1842; 0.3330 0.6753 0.4331; 0.5061 0.9162 0.4381; 0.3257 0.4980 0.6907; 0.5046 0.7524 0.6914; 0.3308 0.6648 0.9628; 0.4945 0.9163 0.9363; 0.6685 0.9989 0.1942; 0.8342 0.2408 0.1863; 0.6695 0.1655 0.4395; 0.8348 0.4151 0.4420; 0.6686 0.9997 0.6892; 0.8338 0.2506 0.6913; 0.6662 0.1718 0.9362; 0.8351 0.4170 0.9453; 0.6600 0.4978 0.1858; 0.8417 0.7552 0.1860; 0.6679 0.6657 0.4441; 0.8346 0.9157 0.4400; 0.6731 0.5028 0.6929; 0.8343 0.7507 0.6912; 0.6676 0.6673 0.9426; 0.8395 0.9147 0.9365"}}, "run_times": ["one phase's search with PET-MAD, and its r²SCAN+rVV10 relaxations in our DFT code, 2 runs (96 atoms): 149 to 224 s each on 4 vCPUs (AMD EPYC).", "r²SCAN+rVV10 relaxations and responses to fields and strains, for 1 phase, in our DFT code (96 atoms): 118 s on one H200.", "the phases relaxed again in r²SCAN, in our DFT code, with steps from PET-MAD (96 atoms): 91 s on 8 vCPUs (AMD EPYC).", "r²SCAN relaxations and responses to fields and strains, for 1 phase, in our DFT code (96 atoms): 96 s on one H200.", "the phases relaxed again in PBEsol, in our DFT code, with steps from PET-MAD (96 atoms): 51 s on 8 vCPUs (AMD EPYC).", "PBEsol relaxations and responses to fields and strains, for 1 phase, in our DFT code (96 atoms): 74 s on one H200.", "the phases relaxed again in LDA, in our DFT code, with steps from PET-MAD (96 atoms): 66 s on 8 vCPUs (AMD EPYC).", "LDA relaxations and responses to fields and strains, for 1 phase, in our DFT code (96 atoms): 69 s on one H200.", "HSE06 relaxations and responses to fields and strains, for 1 phase, in our DFT code (96 atoms): 224 s on one H200."]}